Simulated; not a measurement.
{"material": "amorphous Si₄₀Al₃₀P₃₀ oxide", "nominal_atomic_percent": {"Al": 10.0, "O": 66.67, "P": 10.0, "Si": 13.33}, "how_its_cells_were_made": "The learned potential PET-MAD-S 1.6 cooled 6 melts of about 100 atoms (starting temperature 3900 to 4400 K) at 87 to 96 K/ps, with its pressure corrected to DFT's, to 45% of their starting temperature, and then to 300 K in a few ps. VASP, in r²SCAN+rVV10 without spin, then relaxed each glass's atoms and volume at 0 K. Springs kept the hot anions from pairing. So fast a quench leaves more disorder than a real glass has, and the composition may really crystallise or unmix.", "cell": "Number 5 of 6. One cell's values scatter about the glass's.", "atoms_in_the_cell": {"Al": 10, "O": 66, "P": 10, "Si": 13}, "structure": {"method": "A learned potential's quench, last relaxed in r²SCAN+rVV10 by our DFT code.", "cubic_cell_side_angstrom": 11.098, "positions_angstrom": {"Al": [[0.86, 7.02, 0.05], [4.78, 6.21, 4.13], [0.67, 9.9, 7.17], [8.03, 4.13, 0.07], [6.43, 1.65, 1.02], [6.14, 10.89, 7.05], [2.97, 9.35, 0.4], [4.9, 3.93, 0.27], [10.73, 9.85, 4.04], [5.18, 7.04, 8.36]], "O": [[2.31, 4.14, 5.87], [1.07, 7.93, 9.75], [10.44, 10.09, 8.24], [6.86, 9.9, 2.54], [5.03, 5.66, 0.34], [2.23, 7.75, 1.14], [10.52, 7.31, 1.11], [9.41, 2.13, 5.34], [6.92, 9.57, 11.06], [10.44, 8.13, 3.52], [4.52, 9.51, 1.23], [3.48, 7.01, 8.59], [2.86, 0.97, 2.43], [3.44, 2.97, 3.74], [0.54, 1.61, 1.62], [6.58, 3.36, 0.74], [0.91, 6.26, 2.76], [0.89, 10.74, 3.2], [4.94, 3.08, 9.9], [8.63, 10.88, 10.0], [4.57, 0.18, 7.56], [2.92, 1.93, 8.51], [8.19, 4.03, 3.81], [2.24, 8.26, 3.83], [5.94, 7.44, 9.93], [9.13, 4.04, 1.44], [4.54, 5.6, 5.72], [0.66, 9.3, 5.47], [6.17, 5.31, 3.57], [7.88, 0.91, 1.67], [5.96, 5.55, 7.97], [3.56, 6.14, 2.91], [6.35, 7.53, 1.3], [7.97, 6.2, 5.19], [9.58, 1.57, 8.15], [6.65, 4.08, 5.74], [9.36, 10.29, 2.79], [1.73, 8.5, 7.4], [3.31, 1.59, 5.86], [8.97, 3.35, 10.0], [7.52, 5.8, 11.02], [10.53, 3.58, 3.4], [7.77, 0.63, 4.08], [6.35, 0.8, 10.56], [1.76, 0.08, 7.26], [4.61, 3.46, 7.33], [9.58, 5.91, 3.0], [10.89, 4.41, 5.82], [7.63, 0.69, 6.49], [1.04, 5.55, 7.87], [3.65, 3.22, 1.31], [0.35, 3.4, 8.99], [6.7, 10.27, 8.62], [3.51, 8.86, 5.82], [5.56, 8.1, 7.0], [3.18, 9.3, 9.78], [2.84, 4.36, 9.28], [1.51, 6.63, 5.58], [10.73, 1.14, 10.16], [0.99, 2.2, 4.84], [9.71, 10.75, 5.34], [1.77, 10.53, 0.89], [5.2, 1.61, 2.32], [5.79, 10.01, 5.55], [5.3, 7.86, 4.43], [0.87, 5.39, 10.64]], "P": [[8.03, 10.93, 2.72], [1.34, 0.44, 1.97], [10.65, 7.0, 2.58], [9.36, 4.37, 2.86], [5.04, 8.68, 5.69], [7.23, 5.06, 4.66], [3.78, 2.2, 2.43], [8.67, 0.75, 5.4], [7.11, 10.69, 10.01], [6.21, 6.58, 0.04]], "Si": [[1.17, 5.23, 6.31], [2.41, 8.17, 8.88], [1.96, 8.23, 5.52], [6.06, 9.15, 1.28], [10.74, 3.05, 4.97], [3.14, 0.85, 7.32], [2.36, 7.14, 2.7], [1.27, 4.7, 9.25], [5.42, 4.71, 6.73], [3.85, 3.21, 8.75], [2.52, 2.73, 5.12], [10.19, 2.52, 9.39], [9.92, 0.23, 9.07]]}}, "density": {"method": "The volume that VASP's r²SCAN+rVV10 gave after the learned potential's quench.", "known_error": "It was 4% from the measured density (root mean square) in 45 oxide glasses and dense films.", "g_per_cm3": 2.43}, "thermal_conductivity": {"method": "Calculated by the harmonic theory of Allen and Feldman, in r²SCAN+rVV10 without spin, by our plane-wave PAW DFT code. That relaxed the cell's atoms again at its volume, to 0.003 eV/Å, and found its force constants by perturbation theory, at 500 eV and Γ. They were interpolated to 4×4×4 wavevectors, with the long-ranged forces of the Born charges. A mode's diffusivity sums its couplings to the others by the heat flux, and we gave that sum's delta function a Gaussian's standard deviation of 1.6 meV, which is four spacings of the lower half of the modes. The modes have Bose–Einstein statistics, and the structure is frozen at every temperature. Anharmonicity, the long free paths of sound waves, any electrons' heat and a film's interfaces are left out.", "known_error": "It usually reads low, and it failed its check on films. For about 55 bulk oxide glasses at room temperature, it gave a median 0.8 of the measured value, and 0.65 to 1.1 for eight in ten. About a quarter of those were measured as diffusivities, which we multiplied by our own heat capacities. For 19 oxide and nitride films the median was 0.8 too, but that range was 0.5 to 1.6, and it predicted the changes between one laboratory's films no better than assuming none. In–Zn and In–Ga–Zn oxides read 0.45 to 0.75, and no oxide of Hf or Zr could be checked. Other temperatures are nearly unchecked, and the cold values can be much lower still, as Si₃N₄'s was at 100 K.", "at_300_k_w_per_m_k": 0.841, "along_x_y_and_z_at_300_k_w_per_m_k": [0.886, 0.795, 0.841], "by_temperature_w_per_m_k": {"100 K": 0.427, "150 K": 0.585, "200 K": 0.697, "250 K": 0.779, "300 K": 0.841, "400 K": 0.927, "500 K": 0.983, "600 K": 1.02}}, "dielectric_response": {"method": "Perturbation theory in r²SCAN+rVV10 by our DFT code, on a shifted 2×2×2 mesh, with the ions' part from the harmonic modes at Γ. One soft mode can dominate that part in a cell.", "known_error": "These weren't themselves checked against measurements. In 356 oxide cells both constants were a median 2% above those of a method in VASP, whose static constant erred by about 25% against measured oxides. That one was 1.6 to 1.8 times too high for five of nine films with much La or Zr, and only 0.4 to 0.6 of the four highest measured constants, those of Nb₂O₅, SrTa₂O₆, LaLuO₃ and a bismuth borate.", "electronic_dielectric_constant": 2.27, "static_dielectric_constant": 4.46, "mean_born_charges_e": {"Al": 2.77, "O": -1.58, "P": 3.53, "Si": 3.16}}, "run_times": ["r²SCAN+rVV10 relaxation, perturbation theory with a field and Allen–Feldman sums in our DFT code (99 atoms): 394 s on 16 vCPUs (AMD EPYC)."]}